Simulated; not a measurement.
{"formula": "Zr8Fe2Zn", "space_group": "C2/m", "property": "orbital make-up of the electronic states", "method": {"name": "r²SCAN, with Löwdin's projections of the states", "program": "our DFT code", "known_error": "In our tests on 61 crystals, our DFT code and VASP agreed within 0.05 eV on a centre and 1 point on a share nine times in ten, but another choice of orbitals often changes a share by 10 to 60% of itself, and typically moves a centre by 0.1 eV, or by 0.3 for an early metal's d and 0.7 for a metal's p."}, "notes": ["Our DFT code projects the states on free atoms' orbitals, made orthogonal by Löwdin's method, and our own script averages over energy, so counts and shares are approximate.", "A shell's centre is the mean energy of the middle 80% of its filled states, over all its element's atoms, and its marks are the means around their 10% and 90% points. Its count includes its share of the bonds, so a formally empty shell has one too.", "In our tests against measurement (in arXiv:1505.05245 and arXiv:2007.11150), r²SCAN put the d states of Zn and Cd 1.6 to 3.2 eV too high.", "Energies are from the Fermi level, and states are counted down to −12 eV, or −17 for Zr 4d and Zn 3d. A shell may have gaps between its marks, so its centre is a mean and needn't be a level. Weight in a distant band can pull a mark far out, and the centre too.", "Densities of states are of both spins, and are converged to about 5%, except beside narrow peaks and in dips. Those at the Fermi level are averaged over about 0.1 eV, so beside a steep edge they take in its tail.", "The rest of the states lies in shells that aren't named, such as most elements' outer s, or in no orbital, as between the atoms. Most metals' empty p shells aren't projected on, so their neighbours' counts and shares take in part of that weight.", "The remaining notes are on the crystal's structure and ground state.", "r²SCAN puts the magnetic metals Cr, Fe and Co too low in energy beside many of their compounds, so one that has been made can seem unstable, most of all where that element is among its competing phases.", "r²SCAN can give a metal moments that are too large, or that the real one lacks, and can choose the wrong order."], "values": {"filled_shells": {"Zr 4d": {"electrons_per_atom": 3.2, "centre_eV": -1.61, "lower_mark_eV": -3.2, "upper_mark_eV": -0.4}, "Fe 3d": {"electrons_per_atom": 6.9, "centre_eV": -1.88, "lower_mark_eV": -3.0, "upper_mark_eV": -0.6}, "Zn 3d": {"electrons_per_atom": 9.9, "centre_eV": -6.93, "lower_mark_eV": -7.0, "upper_mark_eV": -6.9}}, "states_at_the_fermi_level_per_eV_per_atom": 0.8, "mean_states_per_eV_per_atom_in_ranges_from_the_fermi_level": {"−1.5 to 0 eV": 1.21, "−0.3 to 0 eV": 0.91, "0 to 0.3 eV": 0.87, "0 to 1.5 eV": 0.96}, "shares_at_the_fermi_level_percent": {"Zr 4d": 72, "Fe 3d": 14, "the rest": 14}, "states_at_the_fermi_level_per_eV_per_atom_of_its_element": {"Zr 4d": 0.8, "Fe 3d": 0.61, "Zn 3d": 0.016}}, "structure": {"cell": {"a": 15.387, "b": 4.532, "c": 7.017, "beta": 115.67}, "sites": [["Zr", "4i", 0.0944, 0, 0.465], ["Zr", "4i", 0.1834, 0, 0.9738], ["Zr", "4i", 0.3187, 0, 0.7143], ["Zr", "4i", 0.454, 0, 0.2446], ["Fe", "4i", 0.3109, 0, 0.3593], ["Zn", "2a", 0, 0, 0]], "relaxed_in": "r²SCAN", "starting_structure": "a calculated one from the Alexandria database"}, "ground_state": {"method": "r²SCAN", "program": "our DFT code", "energy_above_hull_meV_per_atom": 122, "magnetic_order": "antiferromagnetic"}, "notes_on_the_results": {"notes": ["Within 1.5 eV of the Fermi level the density of states, per eV and atom and averaged over about 0.1 eV, is highest (1.44) at −1.15 eV. Within 1.5 eV of the Fermi level it is lowest (0.79) at +0.05 eV."]}, "run_times": {"this_property": ["Our DFT code, r²SCAN single point with density of states (22 atoms, 120 k-points, 750-point k-mesh for the density of states, spin-polarised): 5.8 min on 16 vCPUs (Intel Xeon)."]}}